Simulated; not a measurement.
{"formula": "Cu2AlSe2S", "space_group": "Cc", "property": "phonon spectrum", "method": {"name": "harmonic phonons by finite displacements in r²SCAN", "program": "The DFT code for the forces and phonopy 4.13 for the interpolation, with our own scripts for the force constants and sums", "known_error": "In our tests on crystals that r²SCAN makes metals without moments, the entropy at 298 K was typically 2% from the measured one and at worst 13% too low (13 crystals), the highest optical frequency at Γ, without any longitudinal shift, typically 4% and at worst 14% (14), and the zone's boundary wasn't tested."}, "notes": ["The force constants are from frozen waves at 6 distinct wavevectors, on a superlattice that is at least 13 Å across.", "The electrons are smeared by 0.15 eV, which weakens any anomaly that comes from the Fermi surface.", "The sums over the modes are given whether or not the crystal survives to each temperature, and leave out anharmonicity, thermal expansion and the electrons' part.", "The k-points can move a metal's low modes far: in our tests a denser mesh raised one by half in one metal, and made a large imaginary one real in another.", "An instability that the Fermi surface causes between the calculated wavevectors could be missed, as could a weak one to a uniform strain.", "The Debye temperature is that of a Debye spectrum with the same mean frequency, and can lie far from the usual one, which rests on the sound waves.", "The dispersion's lines are in the reciprocal axes of the conventional cell, and run from Γ up to the wave that doubles the primitive cell. A point with * is interpolated, which is least sure for the lowest branches, and can make a real mode imaginary.", "Wavevectors q are in the reciprocal axes of the conventional cell. After ≡ comes the shortest equivalent one."], "values": {"has_imaginary_modes": false, "highest_frequency_cm-1": 408, "optical_frequencies_at_gamma_cm-1": [59, 62, 73, 73, 88, 93, 100, 104, 109, 140, 169, 170, 173, 175, 194, 196, 205, 208, 211, 213, 216, 218, 229, 265, 267, 270, 273, 354, 358, 384, 387, 402, 403], "frequencies_at_zone_boundary_cm-1": {"q = (0, 0, 1/2)": [46, 46, 48, 48, 75, 75, 86, 86, 101, 101, 107, 107, 149, 149, 170, 170, 191, 191, 194, 194, 206, 206, 212, 212, 216, 216, 263, 263, 273, 273, 354, 354, 387, 387, 405, 405], "q = (1, 0, 0) ≡ (0, 1, 0)": [47, 50, 60, 62, 70, 71, 77, 81, 81, 93, 112, 120, 139, 139, 162, 172, 176, 199, 201, 205, 205, 208, 210, 211, 220, 235, 260, 265, 271, 277, 352, 360, 383, 389, 402, 404], "q = (1/2, 1/2, 0)": [51, 55, 63, 68, 69, 78, 81, 84, 91, 100, 110, 122, 136, 137, 166, 170, 175, 193, 197, 202, 206, 209, 212, 214, 218, 233, 260, 265, 271, 272, 353, 357, 388, 390, 402, 404], "q = (1/2, 1/2, 1/2)": [58, 60, 65, 67, 68, 70, 79, 83, 84, 87, 104, 107, 148, 156, 164, 169, 188, 195, 199, 200, 203, 208, 209, 213, 214, 216, 262, 265, 270, 275, 354, 355, 385, 388, 407, 408], "q = (1, 0, 1/2) ≡ (0, 1, 1/2)": [65, 65, 70, 70, 73, 73, 82, 82, 90, 90, 110, 110, 158, 158, 163, 163, 180, 180, 198, 198, 208, 208, 210, 210, 215, 215, 265, 265, 271, 271, 355, 355, 388, 388, 405, 405]}, "dispersion_cm-1": {"(ζ, 0, 0)": {"ζ = 0": [0, 0, 0, 59, 62, 73, 73, 88, 93, 100, 104, 109, 140, 169, 170, 173, 175, 194, 196, 205, 208, 211, 213, 216, 218, 229, 265, 267, 270, 273, 354, 358, 384, 387, 402, 403], "ζ = 1/2*": [46, 49, 66, 68, 73, 74, 81, 86, 87, 100, 113, 119, 137, 151, 156, 171, 177, 193, 196, 204, 205, 208, 212, 212, 219, 233, 260, 265, 271, 272, 353, 357, 388, 390, 402, 404], "ζ = 1": [47, 50, 60, 62, 70, 71, 77, 81, 81, 93, 112, 120, 139, 139, 162, 172, 176, 199, 201, 205, 205, 208, 210, 211, 220, 235, 260, 265, 271, 277, 352, 360, 383, 389, 402, 404]}, "(0, ζ, 0)": {"ζ = 0": [0, 0, 0, 59, 62, 73, 73, 88, 93, 100, 104, 109, 140, 169, 170, 173, 175, 194, 196, 205, 208, 211, 213, 216, 218, 229, 265, 267, 270, 273, 354, 358, 384, 387, 402, 403], "ζ = 1/2*": [25, 40, 62, 67, 69, 72, 74, 83, 84, 95, 102, 104, 139, 160, 165, 172, 178, 195, 200, 204, 207, 210, 212, 214, 219, 231, 262, 265, 271, 276, 353, 359, 383, 388, 402, 404], "ζ = 1": [47, 50, 60, 62, 70, 71, 77, 81, 81, 93, 112, 120, 139, 139, 162, 172, 176, 199, 201, 205, 205, 208, 210, 211, 220, 235, 260, 265, 271, 277, 352, 360, 383, 389, 402, 404]}, "(0, 0, ζ)": {"ζ = 0": [0, 0, 0, 59, 62, 73, 73, 88, 93, 100, 104, 109, 140, 169, 170, 173, 175, 194, 196, 205, 208, 211, 213, 216, 218, 229, 265, 267, 270, 273, 354, 358, 384, 387, 402, 403], "ζ = 1/4*": [26, 28, 56, 59, 63, 72, 75, 91, 93, 102, 103, 106, 134, 168, 169, 172, 181, 192, 195, 205, 206, 210, 212, 214, 216, 222, 263, 265, 271, 274, 353, 357, 385, 388, 404, 404], "ζ = 1/2": [46, 46, 48, 48, 75, 75, 86, 86, 101, 101, 107, 107, 149, 149, 170, 170, 191, 191, 194, 194, 206, 206, 212, 212, 216, 216, 263, 263, 273, 273, 354, 354, 387, 387, 405, 405]}}, "density_of_states": {"bin_width_cm-1": 25, "percent_of_modes": [0, 2, 13, 12, 5, 3, 8, 8, 18, 1, 10, 1, 0, 0, 6, 6, 6]}, "mean_frequency_cm-1": 194, "mean_frequency_by_element_cm-1": {"Cu": 135, "Al": 304, "Se": 160, "S": 268}, "debye_temperature_of_the_mean_frequency_K": 372, "widest_gap_cm-1": 74, "branch_groups": [{"branches": 26, "range_cm-1": [0, 235], "kinetic_energy_percent": {"Cu": 45, "Se": 42}}, {"branches": 4, "range_cm-1": [259, 278], "kinetic_energy_percent": {"S": 68, "Se": 15}}, {"branches": 2, "range_cm-1": [352, 360], "kinetic_energy_percent": {"Al": 81, "Se": 18}}, {"branches": 2, "range_cm-1": [383, 391], "kinetic_energy_percent": {"Al": 62, "S": 35}}, {"branches": 2, "range_cm-1": [402, 408], "kinetic_energy_percent": {"Al": 54, "S": 45}}], "zero_point_energy_meV_per_atom": 36.1, "vibrational_free_energy_meV_per_atom": {"50 K": 35, "100 K": 32, "200 K": 13, "298 K": -15, "600 K": -144, "1000 K": -374}, "vibrational_entropy_J_per_K_mol_atoms": {"50 K": 3.8, "100 K": 11.1, "200 K": 23.4, "298 K": 32.1, "600 K": 48.7, "1000 K": 61.3}, "isochoric_heat_capacity_J_per_K_mol_atoms": {"50 K": 6.9, "100 K": 14.3, "200 K": 20.7, "298 K": 22.8, "600 K": 24.4, "1000 K": 24.7}, "isochoric_specific_heat_at_298_K_J_per_g_K": 0.398, "mean_on_site_force_constant_N_per_m": {"Cu": 84, "Al": 167, "Se": 147, "S": 154}, "rms_displacement_along_one_axis_at_298_K_Å": {"Cu": 0.118, "Al": 0.099, "Se": 0.099, "S": 0.095}, "rms_displacement_along_one_axis_at_0_K_Å": {"Cu": 0.05, "Al": 0.053, "Se": 0.043, "S": 0.05}, "rms_displacement_by_axis_at_298_K_Å": {"Cu": {"a": 0.12, "b": 0.117, "c": 0.117}, "Al": {"a": 0.099, "b": 0.1, "c": 0.098}, "Se": {"a": 0.097, "b": 0.099, "c": 0.1}, "S": {"a": 0.097, "b": 0.095, "c": 0.093}}}, "structure": {"cell": {"a": 6.69, "b": 11.607, "c": 6.598, "beta": 109.79}, "sites": [["Cu", "4a", 0, 0.0831, 0], ["Cu", "4a", 0.0132, 0.2593, 0.5], ["Al", "4a", 0.0074, 0.4198, 0.0037], ["Se", "4a", 0.129, 0.0853, 0.381], ["Se", "4a", 0.1337, 0.2503, 0.8818], ["S", "4a", 0.1319, 0.4217, 0.3748]], "relaxed_in": "r²SCAN", "starting_structure": "a calculated one from the Open Quantum Materials Database"}, "ground_state": {"method": "r²SCAN", "program": "dft", "energy_above_hull_meV_per_atom": 13, "magnetic_order": "none"}, "notes_on_the_results": {"notes": ["The zone's boundary is listed only where a wave doubles the cell. The softest mode there has 45% of its kinetic energy on Se and 44% on Cu, and moves the atoms mostly along b."]}, "run_times": {"this_property": ["r²SCAN single point, 163 runs: from 14 s (12 atoms, 256 k-points) to 83 s (24 atoms, 128 k-points) on 16 vCPUs (AMD EPYC), summing to 2.0 h.", "phonopy, phonon spectrum and thermal properties from given force constants (12 atoms): 2 s on 4 vCPUs (AMD EPYC).", "phonopy, phonon density of states from given force constants (12 atoms): 2 s on 4 vCPUs (AMD EPYC).", "phonopy, phonon dispersion from given force constants (12 atoms): 2 s on 4 vCPUs (AMD EPYC).", "Together these used 33 vCPU-hours."]}}